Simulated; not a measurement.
{"formula": "W7MoSe16", "space_group": "P-6m2", "property": "point defect", "of": {"defect": "Mo on W's site", "site": ["W", "3j", 0.5, 0.5, 0]}, "method": {"name": "r²SCAN+rVV10 supercell at one k-point, searched from several starting structures in PBEsol, corrected for its size, and set against HSE06's band edges", "program": "VASP 6.6.1, with our DFT code for the band edges and the permittivity, and pydefect 0.10.1 for the correction", "known_error": "This sort of defect wasn't checked systematically, but donors' levels deeper than 0.1 eV were 0.4 eV from measured ones on average, and anion vacancies' 0.6 eV; formation energies were 0.5 eV off for Schottky and Frenkel pairs, nearly all in halides, and a like calculation of neutral oxygen vacancies was 0.8 eV off."}, "notes": ["Charges from +2 to −2 were calculated, in a supercell of 72 atoms whose images lie 11.4 Å apart. There, at one mean-value k-point, away from Γ, VASP relaxed 14 defect structures with PBEsol, and then, with r²SCAN+rVV10, the best at each charge that the defect held. A relaxation stops, often at its first step in the second functional, once it is predicted to gain under 4 meV more in the first or 8 meV in the second, and that gain is counted. One that runs out of steps may have up to 50 meV left. The size correction (after Kumagai and Oba) uses a static permittivity of 6.4 to 14.8 by axis. Of three sites it is on the one that is lowest at a charge of 0, by 0.00 and 0.01 eV in PBEsol. Its other charges were started only there, and on another site its levels may differ.", "Where Mo has a partly filled d or f shell, its levels are less sure, since r²SCAN misplaces such a shell.", "An electron that might trap itself beside it wasn't sought. Only the nearest neighbours are listed, so longer bonds may be left out."], "caution": "The crystal's structure or ground state is in some doubt; see the notes after the results.", "values": {"host_band_gap_eV": 1.48, "stable_charges": [0], "transition_levels": [], "formation_energy_with_fermi_level_at_valence_band_top_eV": {"0": -0.02}, "formation_energy_with_fermi_level_in_mid_gap_eV": -0.02, "growth_for_these_energies": {"favours_the_defect": "most", "chemical_potentials_from_elements_at_0_K_eV": {"Mo": -2.28, "W": -1.84}, "in_equilibrium_with": ["solid W₂MoSe₆ from our own calculations"]}}, "structure": {"cell": {"a": 6.602, "c": 13.143}, "sites": [["W", "1a", 0, 0, 0], ["W", "3j", 0.5, 0.5, 0], ["W", "3k", 0.8327, 0.1673, 0.5], ["Mo", "1d", "1/3", "2/3", 0.5], ["Se", "2g", 0, 0, 0.3737], ["Se", "2h", "1/3", "2/3", 0.1267], ["Se", "6n", 0.5001, 0.4999, 0.3734], ["Se", "6n", 0.8333, 0.1667, 0.1267]], "relaxed_in": "r²SCAN+rVV10", "starting_structure": "an ordered model of a disordered alloy, made by putting other elements into a structure from the Materials Project or the Crystallography Open Database and relaxing it with the learned potential PET-OMat"}, "ground_state": {"method": "r²SCAN+rVV10", "program": "our DFT code", "energy_above_hull_meV_per_atom": 0, "magnetic_order": "none"}, "notes_on_the_results": {"notes": ["Aligned by the mean electrostatic potential, HSE06's valence-band top lies 0.19 eV below r²SCAN+rVV10's, and its conduction-band bottom 0.20 eV above r²SCAN+rVV10's, whose gap is 1.09 eV with the supercell's settings. These values leave out spin–orbit coupling, which narrows the ground state's gap by 0.07 eV. Unless it is said below, a deep level stays put while those edges move, so its depth changes by that edge's shift.", "The defect is neutral at every Fermi level, with no level in the gap.", "At a charge of 0, it has 6 Se at 2.53 Å, where W had 6 Se at 2.53 Å.", "When neutral it costs about nothing, so it mixes freely with the host.", "The remaining notes are on the crystal's structure and ground state.", "At its size, the gap in r²SCAN+rVV10 is typically 20 to 40% too narrow, by our tests, and can be under half the real one."]}, "run_times": {"this_property": ["Our DFT code, r²SCAN single point, 2 runs (24 atoms): 18 s (32 k-points) and 41 s (108 k-points) on 4 vCPUs (AMD EPYC 9R45).", "Our DFT code, r²SCAN single point with band energies (24 atoms, 32 k-points, bands at 40 k-points): 27 s on 16 vCPUs (AMD EPYC).", "Our DFT code, r²SCAN single point with band energies, 3 runs (24 atoms): from 33 s (32 k-points, bands at 8 k-points) to 36 s (75 k-points, bands at 4 k-points) on 4 vCPUs (AMD EPYC), summing to 1.7 min.", "Our DFT code, HSE06 single point with band energies (24 atoms, 32 k-points, bands at 2 k-points): 2.4 min on 32 vCPUs (AMD EPYC).", "Our DFT code, r²SCAN DFPT Γ-point phonons, permittivity and Born charges with their ground state (24 atoms, 75 k-points, further k-points of its own for the field's response): 4.9 min on 16 vCPUs (AMD EPYC).", "pydefect, finite-size charge corrections, 11 runs: 3 s each on 4 vCPUs (AMD EPYC), summing to 33 s.", "Its runs, timed or not, include those on the perfect crystal, and any on an element, but not those behind its hull of competing phases."]}}